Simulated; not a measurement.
{"formula": "AgZn", "space_group": "Pm-3m", "property": "lattice thermal conductivity", "of": {"temperature_K": 600}, "method": {"name": "the phonons' Boltzmann equation with three-phonon, four-phonon and isotope scattering but none by electrons, and wave-like tunnelling between branches, on forces from r²SCAN", "program": "The DFT code, phono3py 4.13 and FourPhonon 1.3, with our own scripts for the force constants", "known_error": "In our tests near 300 K, some in PBEsol, crystals that were too anharmonic for this method or had imaginary modes came out at 0.3 to 4 times the measured value."}, "notes": ["In r²SCAN the crystal has no gap, or one of under 0.1 eV. Heat that electrons carry, which is most of a good metal's, is left out, and so is their scattering of phonons. In our test, InAs, InSb and black phosphorus, whose calculated gaps are under 0.1 eV, came within 13% of their measured conductivities. Cu, TiC and θ-TaN came within 15% of the lattice's part in published calculations that have that scattering, but W was 4 times as high. Al was about 2 to 3.5 times as high as published even without it.", "The supercells' electrons are smeared by 0.2 eV, which weakens any anomaly that comes from the Fermi surface.", "Wavevectors q are in the reciprocal axes of the conventional cell.", "The remaining notes are on the crystal's structure and ground state.", "A real form can lie above another if it is made at high pressure or temperature. DFT can also misrank two forms, as r²SCAN puts rutile above anatase, and hcp Co above bcc."], "caution": "Some of these results are doubtful; see the notes after them.", "values": {"conductivity_W_per_m_K": null}, "structure": {"cell": {"a": 3.141}, "sites": [["Ag", "1a", 0, 0, 0], ["Zn", "1b", 0.5, 0.5, 0.5]], "relaxed_in": "r²SCAN", "starting_structure": "a measured one from the Crystallography Open Database"}, "ground_state": {"method": "r²SCAN", "program": "dft", "energy_above_hull_meV_per_atom": 17, "magnetic_order": "none"}, "notes_on_the_results": {"notes": ["The conductivity isn't settled at 600 K, since in displacements as large as thermal motion's the cubic forces are 38.3% of the harmonic ones, and we trust this perturbation theory only up to 30%. The fitted force constants give no imaginary phonon.", "Its phonons' widths are on average 33.1% of their frequencies, counting none as over 100%, where we trust this perturbation theory only up to 8%. Without four-phonon scattering, whose calculated rates are unsure once they are so high, the mean width would be 21.6%. The solution itself came to 0.77 W/(m K), as a mean over directions. That and the figures below may be far off, and count as no values. In our tests, crystals that were too anharmonic mostly came out at 0.4 to 0.9 times their measured conductivities, but CuI at 4 times. The force constants were fitted to the forces in 72 randomly displaced supercells, without the long-range forces of Born charges, which need a gap.", "The heat capacity is 2.66 MJ/(m³ K). In displacements as large as classical thermal motion's, the cubic forces are 38% of the harmonic ones. The strongest bonds set that figure, which says little of a loosely held atom. Over all the modes, most of which carry little heat, the phonons' widths are on average 33.1% of their frequencies, and would be 21.6% without four-phonon scattering. Four-phonon collisions make 35% of the scattering of those that carry the heat.", "Half of the heat is carried by phonons below 57 cm⁻¹, and nine tenths below 143, in a spectrum that reaches 181. Half is carried by free paths of over 0.77 nm, in modes that hold 5.4% of the heat capacity. Half is carried by phonons that are faster than 2.3 km/s, and half by those that live longer than 0.34 ps. These medians follow whichever modes still carry the heat, so more scattering can raise them.", "By frequency, in steps of 20 cm⁻¹ from zero, the shares of the heat are 10, 19, 26, 19, 11, 2, 2 and 8%, with 3% above 160. By branch, counted from the lowest at each wavevector, they are 29, 30, 27, 4, 8 and 2%.", "These are the 8 modes with the largest shares of the heat on this mesh of 9,261 wavevectors, each with its number of equivalent wavevectors, its frequency, speed and lifetime, and their joint share: branch 3 at q = (1/21, 0, 0), ×6, 18 cm⁻¹, 3.5 km/s, 9.1 ps, 3.2%; branch 3 at q = (1/21, 1/21, 0), ×12, 31 cm⁻¹, 4.2 km/s, 3.7 ps, 3.1%; branch 3 at q = (2/21, 1/21, 1/21), ×24, 53 cm⁻¹, 4.1 km/s, 1.8 ps, 2.2%; branch 3 at q = (2/21, 1/21, 0), ×24, 46 cm⁻¹, 4.0 km/s, 1.8 ps, 2.1%; branch 2 at q = (1/21, 1/21, 0), ×12, 18 cm⁻¹, 2.5 km/s, 6.5 ps, 2.0%; branch 2 at q = (2/21, 1/21, 0), ×24, 29 cm⁻¹, 2.4 km/s, 2.7 ps, 1.2%; branch 1 at q = (1/21, 0, 0), ×6, 13 cm⁻¹, 2.6 km/s, 6.6 ps, 1.2%; branch 2 at q = (1/21, 0, 0), ×6, 13 cm⁻¹, 2.6 km/s, 6.6 ps, 1.2%. The modes nearest Γ also stand for the longer waves that the mesh misses, so their shares, and those of the lowest frequencies, depend on the mesh. The four-phonon rates are sampled at random, so the lifetime and share of a mode that is scattered mostly that way can be far off.", "It would be 48% higher without four-phonon scattering, the same with one isotope of each element, and 3% lower by relaxation times, which treat every collision as resisting the flow. Tunnelling between modes gives 27% of it, or 0.21 W/(m K), which is left out of the shares of the heat above. Tunnelling isn't calculated again for any figure in grains, with one isotope or without four-phonon scattering. Our own correction for the longest sound waves, which phono3py's mesh samples poorly, gives 4% of the conductivity. In grains of 100 nm, whose walls scatter every phonon, it is 0.75 W/(m K), or 97% as much.", "At 600 K its phonons are strongly damped. Heat then also shifts their frequencies, which is left out, and can change the value by a third or more.", "A separate calculation of its harmonic spectrum, by frozen waves, found no imaginary mode at its own wavevectors.", "The remaining notes are on the crystal's structure and ground state.", "Another structure of this formula, one from the Materials Project in space group Pm, lies 8 meV per atom below the crystal."]}, "run_times": {"this_property": ["Drawing of randomly displaced supercells: 1 s on 4 vCPUs (AMD EPYC).", "r²SCAN single point, 74 runs: from 10 s (18 atoms, 72 k-points) to 85 s (30 atoms, 100 k-points) on 16 vCPUs, summing to 33 min.", "r²SCAN single point, 2 runs (16 atoms, 72 k-points): 26 to 29 s each on 4 vCPUs (AMD EPYC).", "phono3py and FourPhonon, phonon Boltzmann transport with three-phonon scattering and randomly sampled four-phonon processes, after a fit of force constants to given forces (2 atoms, 9,261 three-phonon q-points): 3.8 min on 16 vCPUs (AMD EPYC).", "Together these used 10 vCPU-hours."]}}